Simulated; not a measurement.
{"formula": "Mg2AgSn", "space_group": "P4/mmm", "property": "electric field gradients and quadrupole couplings", "method": {"name": "r²SCAN", "program": "dft", "known_error": "In our tests on 74 crystals, 83 quadrupole couplings of various elements lay typically 10% from the measured ones, and within 25% four times in five, though small ones can be far off."}, "notes": ["The gradients are for atoms at rest. Vzz is the tensor's principal value of largest size. A coupling is the size of eQVzz/h, for the isotope's tabulated quadrupole moment Q (Stone, IAEA, INDC(NDS)-0833, 2021).", "Spin–orbit coupling is left out, which can move the gradients at and beside Sn. In our tests it moved some heavy elements' by next to nothing, and Bi's in Bi₂Se₃ by over half."], "caution": "Some of these results are doubtful; see the notes after them.", "values": {"sites": {"Mg": {"Vzz_1e21_V_per_m2": 0.3, "asymmetry": 0.0, "Vzz_axis": "along c", "isotope": "25Mg", "quadrupole_coupling_size_MHz": 1.44, "highest_NQR_line_MHz": 0.433}, "Ag": {"Vzz_1e21_V_per_m2": 4.02, "asymmetry": 0.0}, "Sn": {"Vzz_1e21_V_per_m2": -4.49, "asymmetry": 0.0}}}, "structure": {"cell": {"a": 3.314, "c": 7.595}, "sites": [["Mg", "2g", 0, 0, 0.2158], ["Ag", "1c", 0.5, 0.5, 0], ["Sn", "1d", 0.5, 0.5, 0.5]], "relaxed_in": "r²SCAN", "starting_structure": "a calculated one from the Alexandria database"}, "ground_state": {"method": "r²SCAN", "program": "dft", "energy_above_hull_meV_per_atom": 91, "magnetic_order": "none"}, "notes_on_the_results": {"notes": ["At Ag and Sn, a coarser mesh of k-points may change the gradient by up to a quarter, or by 0.04 × 10²¹ V/m² where it is small.", "The remaining notes are on the crystal's structure and ground state.", "Learned potentials relaxed some other structures of this formula and put them higher, and DFT didn't calculate them, so one may still be lower."]}, "run_times": {"this_property": ["r²SCAN single point with electric field gradients (4 atoms, 11,560 k-points): 13 s on 16 vCPUs (AMD EPYC).", "r²SCAN single point with electric field gradients (4 atoms, 4,732 k-points): 24 s on 4 vCPUs (AMD EPYC).", "Together these used 5.1 vCPU-minutes."]}}